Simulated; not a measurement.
{"formula": "La8Zn2Al", "space_group": "C2/m", "property": "Bader charges", "method": {"name": "r²SCAN, with Bader's analysis of the density", "program": "our DFT code", "known_error": "In our tests on over 100 crystals, our DFT code's and VASP's mean charges of an element differed by 0.01 e in the median, and by about 0.3 e at most, in perchlorates, where our DFT code's match a calculation with all the electrons."}, "notes": ["Sites are numbered by element in the order of the structure's list, and are given only where an element's atoms differ by 0.05 e or more.", "A Bader charge is not an oxidation state: in a salt it's usually smaller, and in an alloy it also counts how the atoms share the space.", "Our own script averages the atoms' charges, and gives any maximum of the density on a bond between two like atoms of a non-metal or metalloid to those atoms.", "Electrons between the atoms, as in an electride, count as an atom's unless the density has a maximum there."], "structure": {"cell": {"a": 18.705, "b": 5.121, "c": 7.799, "beta": 113.5}, "sites": [["La", "4i", 0.086, 0, 0.4612], ["La", "4i", 0.1745, 0, 0.9848], ["La", "4i", 0.3089, 0, 0.6934], ["La", "4i", 0.4751, 0, 0.2326], ["Zn", "4i", 0.3246, 0, 0.3178], ["Al", "2a", 0, 0, 0]], "relaxed_in": "r²SCAN", "starting_structure": "a calculated one from the Alexandria database"}, "values": {"mean_charges_e": {"La": 0.62, "Zn": -1.6, "Al": -1.73}, "charges_of_unlike_sites_e": {"La1": 0.41, "La2": 0.7, "La3": 0.69, "La4": 0.67}, "mean_basin_volumes_Å3": {"La": 30.5, "Zn": 30.8, "Al": 37.1}}, "ground_state": {"method": "r²SCAN", "program": "our DFT code", "energy_above_hull_meV_per_atom": 31, "magnetic_order": "none"}, "run_times": {"this_property": ["Our DFT code, r²SCAN single point with Bader charges (11 atoms, 300 k-points): 23 s on 16 vCPUs (AMD EPYC)."]}}